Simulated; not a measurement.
{"material": "Ru₂B₃ on c-BN(110)", "family": "contacts to nitride semiconductors", "design": {"semiconductor": "c-BN", "face": "(110)", "contact": "Ru2B3"}, "name": "Ru₂B₃ on c-BN(110)", "semiconductor": "c-BN", "semiconductor_face": "(110)", "contact": "Ru2B3", "contact_structure": "relaxed from COD 1510952", "contact_space_group": "P6_3/mmc", "spin": "none, so any magnetic order is left out", "terminating_element": null, "segregated_element": null, "method": "Periodic cells of alternating semiconductor and contact, each with two interfaces and its own orientation of the contact, which takes the strain. The learned potential PET-MAD chose each cell's endings and arrangement. Our DFT code then relaxed all but the semiconductor's middle in r²SCAN (PAW, 480 eV). A barrier joins r²SCAN's Fermi level to the bulk's HSE06 band edges through the electrostatic potential in that middle, with spin–orbit coupling in the valence edge. It and the interface energy are means of the cell's two interfaces. The interface energy is against the bulk semiconductor and the strained contact, whose strain energy is the learned potential's, at the chemical potentials given, which are in the middle of any range that is left free, and against the pure element for any added atoms. That with no reservoir has each cell at the potentials that favour it least, of those that the two crystals allow. A relaxation has settled once its forces are under 0.12 eV/Å and the next step promises under 0.03 eV, or once they are under 0.35 eV/Å and two steps have gained under 0.03 eV.", "check_against_measurements": {"summary": "This method failed its comparison with measurements on such contacts. Against published electron barriers of 13 contacts on GaN and AlN, it was 1.16 eV off (root mean square), though studies of n-type and p-type layers differ by more than that among themselves. Within one study, the difference between two contacts was 1.00 eV off, which is worse than the 0.42 eV of predicting none. AlGaN₂, BN, most compounds and interface energies are unchecked. That comparison came before the search was made to favour stoichiometric faces, and a rerun of most of its cases was still worse than predicting none. The calculated gaps of GaN and AlN are 3.15 and 5.61 eV, against a measured 3.43 (Liu et al., MRS Proceedings) and 6.02 (Physical Review B 82, 075208, 2010). So these values are this method's, and aren't known to be a real contact's.", "properties": {}}, "notes": ["with one cell, the barrier is that of the arrangement found, and another search could give a different one", "every interface is clean and at 0 K; the search lets the outer 3 to 4 Å of each crystal mix, which for a reactive metal can take up most or all of the contact, as that may be only 11 Å thick", "the search is short and can miss the lowest arrangement, and the barriers have no image lowering or band bending", "the k-mesh is shifted to leave out the zone's centre, so states at a band's very edge aren't sampled; a negative barrier means that the Fermi level lies in the band, and its size is rough", "VASP supplied the band edges' small steps from the k-mesh to the true extrema, and the spin–orbit shift", "in choosing the cells, any more or less N than a stoichiometric face has was priced at whichever end of the semiconductor's range of chemical potentials favours it least"], "electron_barrier_eV": 2.65, "hole_barrier_eV": 3.14, "hse06_band_gap_eV": 5.78, "interface_energy_J_per_m2": 3.61, "interface_energy_with_no_reservoir_J_per_m2": 3.93, "values_are": "means over the cells", "cells_without_a_result": 0, "barrier_standard_error_eV": 0.27, "barrier_standard_error_is": "from the 0.27 eV by which such a contact's cells usually scatter", "chemical_potentials_against_the_elements_eV": {"B": -0.3, "N": -2.34, "Ru": -0.45}, "cells": [{"contact_face": "(0001)", "contact_strains_percent": [1.4, -0.7], "area_angstrom2": 36.9, "formula": "B100N60Ru30", "electron_barrier_eV": 2.65, "hole_barrier_eV": 3.14, "interface_energy_J_per_m2": 3.61, "k_mesh": [6, 4, 1], "largest_force_eV_per_angstrom": 0.195, "relaxation_settled": true, "thickest_mixed_layer_angstrom": 0.0, "contact_atoms": 70, "contact_atoms_over_3.6_angstrom_from_the_semiconductors": 54, "structure_from_the_learned_potential": {"lattice_angstrom": [[-5.11, 0.0, 0.0], [-2.555, -7.227, 0.0], [1.635, 3.644, 38.108]], "species": ["B", "B", "B", "B", "B", "B", "B", "B", "B", "B", "Ru", "Ru", "Ru", "Ru", "Ru", "N", "N", "N", "N", "B", "B", "B", "B", "N", "N", "B", "B", "N", "N", "B", "B", "N", "N", "N", "N", "B", "B", "B", "B", "B", "B", "N", "B", "N", "B", "N", "N", "B", "B", "B", "N", "N", "N", "B", "N", "N", "N", "N", "N", "B", "B", "B", "B", "N", "N", "N", "N", "B", "B", "B", "B", "N", "N", "N", "N", "B", "B", "B", "B", "N", "N", "N", "N", "B", "B", "B", "B", "N", "N", "N", "N", "B", "B", "B", "B", "N", "N", "N", "N", "B", "B", "B", "B", "B", "B", "B", "B", "N", "N", "N", "N", "B", "N", "N", "N", "B", "B", "N", "B", "B", "N", "B", "N", "B", "B", "N", "N", "B", "B", "B", "B", "N", "N", "N", "N", "Ru", "Ru", "Ru", "Ru", "Ru", "B", "B", "B", "B", "B", "B", "B", "B", "B", "B", "Ru", "Ru", "Ru", "Ru", "Ru", "B", "B", "B", "B", "B", "Ru", "Ru", "Ru", "Ru", "Ru", "B", "B", "B", "B", "B", "B", "B", "B", "B", "B", "Ru", "Ru", "Ru", "Ru", "Ru", "B", "B", "B", "B", "B", "Ru", "Ru", "Ru", "Ru", "Ru"], "cartesian_positions_angstrom": [[-5.076, -0.476, -13.711], [-2.52, -4.81, -13.693], [-5.095, -6.261, -13.691], [-5.089, -3.367, -13.676], [-2.536, -1.925, -13.664], [-1.65, -0.46, -12.898], [-4.212, -4.835, -12.896], [-6.798, -6.26, -12.885], [-4.241, -1.956, -12.872], [-1.675, -3.332, -12.861], [-5.087, -0.506, -11.62], [-5.031, -6.254, -11.604], [-2.525, -4.786, -11.584], [-5.093, -3.449, -11.568], [-2.522, -1.838, -11.534], [-5.116, -4.531, -9.552], [-2.557, -1.001, -9.514], [-5.113, -0.974, -9.507], [-2.56, -4.591, -9.481], [-3.843, -5.32, -9.467], [-6.389, -5.313, -9.444], [-1.28, -1.738, -9.433], [-3.835, -1.728, -9.424], [-6.378, -6.352, -8.326], [-3.836, -6.35, -8.33], [-5.104, -7.228, -8.31], [-2.554, -7.234, -8.303], [-3.839, -2.749, -8.301], [-1.279, -2.75, -8.304], [-2.56, -3.616, -8.287], [-5.113, -3.62, -8.281], [-2.56, -0.914, -7.023], [-2.562, -4.536, -7.014], [-5.114, -0.912, -7.012], [-5.11, -4.527, -7.012], [-3.839, -5.427, -7.006], [-6.387, -5.421, -7.005], [-1.282, -1.808, -7.003], [-3.834, -1.81, -7.001], [-5.114, -7.232, -5.744], [-2.564, -7.236, -5.736], [-3.839, -6.332, -5.749], [-2.566, -3.626, -5.736], [-3.844, -2.72, -5.742], [-5.118, -3.624, -5.733], [-1.287, -2.72, -5.742], [-6.396, -6.332, -5.746], [-3.84, -1.806, -4.457], [-3.838, -5.422, -4.461], [-1.286, -1.806, -4.456], [-2.564, -0.9, -4.472], [-5.119, -0.903, -4.466], [-2.564, -4.516, -4.465], [-6.395, -5.418, -4.457], [-5.116, -4.517, -4.467], [-6.387, -6.323, -3.194], [-3.832, -6.323, -3.194], [-3.832, -2.71, -3.194], [-1.278, -2.71, -3.194], [-5.11, -3.613, -3.194], [-2.555, -3.613, -3.194], [-2.555, 0.0, -3.194], [0.0, 0.0, -3.194], [-5.11, -4.517, -1.916], [-2.555, -4.517, -1.916], [-2.555, -0.903, -1.916], [-5.11, -0.903, -1.916], [-3.832, -1.807, -1.916], [-1.278, -1.807, -1.916], [-3.832, -5.42, -1.916], [-6.387, -5.42, -1.916], [-3.832, -2.71, -0.639], [-1.278, -2.71, -0.639], [-3.832, -6.323, -0.639], [-6.387, -6.323, -0.639], [-2.555, 0.0, -0.639], [0.0, 0.0, -0.639], [-2.555, -3.613, -0.639], [-5.11, -3.613, -0.639], [-2.555, -0.903, 0.639], [-5.11, -0.903, 0.639], [-2.555, -4.517, 0.639], [-5.11, -4.517, 0.639], [-3.832, -5.42, 0.639], [-6.387, -5.42, 0.639], [-1.278, -1.807, 0.639], [-3.832, -1.807, 0.639], [-3.832, -6.323, 1.916], [-6.387, -6.323, 1.916], [-1.278, -2.71, 1.916], [-3.832, -2.71, 1.916], [-2.555, -3.613, 1.916], [-5.11, -3.613, 1.916], [0.0, 0.0, 1.916], [-2.555, 0.0, 1.916], [-2.555, -4.517, 3.194], [-5.11, -4.517, 3.194], [-5.11, -0.903, 3.194], [-2.555, -0.903, 3.194], [-1.278, -1.807, 3.194], [-3.832, -1.807, 3.194], [-6.387, -5.42, 3.194], [-3.832, -5.42, 3.194], [-2.552, -3.62, 4.458], [-5.109, -7.235, 4.459], [-5.109, -3.62, 4.46], [-2.551, -7.234, 4.458], [-3.831, -6.33, 4.47], [-3.831, -2.72, 4.47], [-6.385, -6.328, 4.465], [-1.277, -2.716, 4.472], [-6.383, -5.428, 5.724], [-2.55, -4.52, 5.741], [-5.11, -0.919, 5.743], [-2.557, -0.918, 5.741], [-3.828, -5.425, 5.724], [-3.832, -1.822, 5.729], [-5.107, -4.524, 5.748], [-1.278, -1.819, 5.733], [-2.554, -7.228, 7.013], [-6.392, -6.361, 7.024], [-5.11, -7.223, 7.022], [-3.83, -6.357, 7.028], [-2.554, -3.61, 7.038], [-5.114, -3.611, 7.043], [-3.845, -2.738, 7.056], [-1.27, -2.737, 7.055], [-3.836, -5.331, 8.156], [-6.384, -5.341, 8.155], [-3.834, -1.691, 8.172], [-1.271, -1.7, 8.189], [-2.553, -0.966, 8.214], [-2.555, -4.573, 8.245], [-5.111, -4.593, 8.253], [-5.109, -0.907, 8.288], [-5.148, -5.433, 10.263], [-2.577, -7.037, 10.297], [-2.592, -1.15, 10.318], [-5.193, -2.613, 10.33], [-2.581, -4.092, 10.35], [-5.996, -6.922, 11.593], [-3.431, -5.543, 11.6], [-3.429, -2.62, 11.615], [-0.905, -1.196, 11.624], [-6.017, -4.046, 11.626], [-5.134, -5.513, 12.392], [-2.582, -6.956, 12.405], [-5.13, -2.622, 12.419], [-2.595, -1.173, 12.424], [-2.594, -4.064, 12.441], [-5.998, -6.951, 13.81], [-3.444, -5.516, 13.814], [-5.993, -4.067, 13.818], [-3.446, -2.619, 13.826], [-0.885, -1.176, 13.814], [-2.588, -6.954, 15.219], [-5.145, -5.509, 15.22], [-2.59, -4.065, 15.223], [-5.148, -2.618, 15.224], [-2.591, -1.169, 15.221], [-6.001, -6.953, 16.634], [-3.446, -5.509, 16.635], [-6.001, -4.063, 16.637], [-3.446, -2.617, 16.639], [-0.891, -1.172, 16.636], [-2.59, -6.952, 18.029], [-5.145, -5.507, 18.029], [-2.591, -4.062, 18.029], [-5.146, -2.616, 18.028], [-2.59, -1.171, 18.029], [-6.008, -6.953, 18.809], [-3.453, -5.508, 18.809], [-6.008, -4.063, 18.809], [-3.453, -2.617, 18.81], [-0.898, -1.172, 18.809], [-2.598, -6.954, 20.204], [-5.153, -5.509, 20.203], [-2.597, -4.064, 20.201], [-5.152, -2.618, 20.199], [-2.597, -1.172, 20.202], [-6.005, -6.952, 21.618], [-3.448, -5.507, 21.617], [-6.003, -4.062, 21.614], [-3.446, -2.615, 21.613], [-0.893, -1.167, 21.616], [-2.596, -6.947, 23.031], [-5.15, -5.512, 23.025], [-2.601, -4.063, 23.022], [-5.148, -2.614, 23.014], [-2.599, -1.172, 23.026]]}, "structure_relaxed_in_r2scan": {"lattice_angstrom": [[-5.11, 0.0, 0.0], [-2.555, -7.227, 0.0], [1.695, 3.79, 38.021]], "species": ["B", "B", "B", "B", "B", "B", "B", "B", "B", "B", "Ru", "Ru", "Ru", "Ru", "Ru", "N", "N", "N", "N", "B", "B", "B", "B", "N", "N", "B", "B", "N", "N", "B", "B", "N", "N", "N", "N", "B", "B", "B", "B", "B", "B", "N", "B", "N", "B", "N", "N", "B", "B", "B", "N", "N", "N", "B", "N", "N", "N", "N", "N", "B", "B", "B", "B", "N", "N", "N", "N", "B", "B", "B", "B", "N", "N", "N", "N", "B", "B", "B", "B", "N", "N", "N", "N", "B", "B", "B", "B", "N", "N", "N", "N", "B", "B", "B", "B", "N", "N", "N", "N", "B", "B", "B", "B", "B", "B", "B", "B", "N", "N", "N", "N", "B", "N", "N", "N", "B", "B", "N", "B", "B", "N", "B", "N", "B", "B", "N", "N", "B", "B", "B", "B", "N", "N", "N", "N", "Ru", "Ru", "Ru", "Ru", "Ru", "B", "B", "B", "B", "B", "B", "B", "B", "B", "B", "Ru", "Ru", "Ru", "Ru", "Ru", "B", "B", "B", "B", "B", "Ru", "Ru", "Ru", "Ru", "Ru", "B", "B", "B", "B", "B", "B", "B", "B", "B", "B", "Ru", "Ru", "Ru", "Ru", "Ru", "B", "B", "B", "B", "B", "Ru", "Ru", "Ru", "Ru", "Ru"], "cartesian_positions_angstrom": [[-5.103, -0.722, -13.713], [-2.565, -5.051, -13.661], [-5.128, -6.501, -13.644], [-5.122, -3.622, -13.666], [-2.573, -2.178, -13.648], [-1.66, -0.718, -12.897], [-4.261, -5.103, -12.849], [-6.837, -6.484, -12.868], [-4.291, -2.205, -12.877], [-1.694, -3.576, -12.857], [-5.111, -0.722, -11.603], [-5.099, -6.594, -11.518], [-2.553, -4.99, -11.53], [-5.125, -3.681, -11.537], [-2.551, -2.077, -11.513], [-5.12, -4.509, -9.515], [-2.556, -0.946, -9.607], [-5.11, -0.944, -9.508], [-2.566, -4.586, -9.479], [-3.852, -5.327, -9.487], [-6.39, -5.318, -9.473], [-1.26, -1.723, -9.472], [-3.844, -1.716, -9.468], [-6.382, -6.345, -8.318], [-3.849, -6.345, -8.319], [-5.113, -7.221, -8.317], [-2.561, -7.21, -8.318], [-3.831, -2.715, -8.308], [-1.287, -2.714, -8.307], [-2.56, -3.597, -8.322], [-5.115, -3.593, -8.304], [-2.558, -0.902, -7.028], [-2.559, -4.516, -7.02], [-5.113, -0.898, -7.017], [-5.112, -4.511, -7.015], [-3.837, -5.416, -7.02], [-6.389, -5.413, -7.018], [-1.28, -1.8, -7.016], [-3.836, -1.799, -7.016], [-5.112, -7.223, -5.748], [-2.557, -7.226, -5.746], [-3.835, -6.323, -5.748], [-2.557, -3.615, -5.746], [-3.834, -2.709, -5.748], [-5.112, -3.612, -5.743], [-1.281, -2.708, -5.746], [-6.389, -6.322, -5.748], [-3.833, -1.807, -4.469], [-3.834, -5.42, -4.469], [-1.278, -1.806, -4.468], [-2.556, -0.903, -4.472], [-5.11, -0.904, -4.469], [-2.557, -4.518, -4.469], [-6.389, -5.419, -4.468], [-5.111, -4.517, -4.468], [-6.387, -6.323, -3.194], [-3.832, -6.323, -3.194], [-3.832, -2.71, -3.194], [-1.278, -2.71, -3.194], [-5.11, -3.613, -3.194], [-2.555, -3.613, -3.194], [-2.555, 0.0, -3.194], [0.0, 0.0, -3.194], [-5.11, -4.517, -1.916], [-2.555, -4.517, -1.916], [-2.555, -0.903, -1.916], [-5.11, -0.903, -1.916], [-3.832, -1.807, -1.916], [-1.278, -1.807, -1.916], [-3.832, -5.42, -1.916], [-6.387, -5.42, -1.916], [-3.832, -2.71, -0.639], [-1.278, -2.71, -0.639], [-3.832, -6.323, -0.639], [-6.387, -6.323, -0.639], [-2.555, 0.0, -0.639], [0.0, 0.0, -0.639], [-2.555, -3.613, -0.639], [-5.11, -3.613, -0.639], [-2.555, -0.903, 0.639], [-5.11, -0.903, 0.639], [-2.555, -4.517, 0.639], [-5.11, -4.517, 0.639], [-3.832, -5.42, 0.639], [-6.387, -5.42, 0.639], [-1.278, -1.807, 0.639], [-3.832, -1.807, 0.639], [-3.832, -6.323, 1.916], [-6.387, -6.323, 1.916], [-1.278, -2.71, 1.916], [-3.832, -2.71, 1.916], [-2.555, -3.613, 1.916], [-5.11, -3.613, 1.916], [0.0, 0.0, 1.916], [-2.555, 0.0, 1.916], [-2.555, -4.517, 3.194], [-5.11, -4.517, 3.194], [-5.11, -0.903, 3.194], [-2.555, -0.903, 3.194], [-1.278, -1.807, 3.194], [-3.832, -1.807, 3.194], [-6.387, -5.42, 3.194], [-3.832, -5.42, 3.194], [-2.554, -3.613, 4.47], [-5.109, -7.227, 4.47], [-5.11, -3.613, 4.473], [-2.555, -7.226, 4.468], [-3.832, -6.323, 4.47], [-3.833, -2.711, 4.472], [-6.387, -6.324, 4.468], [-1.276, -2.711, 4.472], [-6.387, -5.414, 5.739], [-2.554, -4.512, 5.74], [-5.109, -0.903, 5.739], [-2.554, -0.902, 5.742], [-3.83, -5.413, 5.74], [-3.832, -1.802, 5.74], [-5.108, -4.516, 5.752], [-1.276, -1.803, 5.744], [-2.552, -7.211, 7.022], [-6.386, -6.332, 7.027], [-5.108, -7.205, 7.038], [-3.83, -6.333, 7.03], [-2.551, -3.599, 7.043], [-5.111, -3.603, 7.051], [-3.838, -2.726, 7.046], [-1.268, -2.726, 7.045], [-3.823, -5.332, 8.19], [-6.4, -5.339, 8.195], [-3.828, -1.69, 8.181], [-1.272, -1.706, 8.211], [-2.551, -0.958, 8.202], [-2.556, -4.551, 8.236], [-5.11, -4.571, 8.287], [-5.104, -0.895, 8.261], [-5.129, -5.523, 10.242], [-2.546, -7.159, 10.253], [-2.572, -1.245, 10.27], [-5.162, -2.777, 10.276], [-2.571, -4.173, 10.326], [-5.98, -7.022, 11.58], [-3.392, -5.655, 11.595], [-3.393, -2.716, 11.614], [-0.876, -1.308, 11.593], [-6.015, -4.159, 11.623], [-5.106, -5.622, 12.377], [-2.552, -7.064, 12.385], [-5.104, -2.721, 12.384], [-2.565, -1.271, 12.4], [-2.575, -4.169, 12.44], [-5.972, -7.049, 13.783], [-3.42, -5.627, 13.788], [-5.968, -4.164, 13.787], [-3.417, -2.713, 13.799], [-0.856, -1.279, 13.779], [-2.556, -7.064, 15.188], [-5.116, -5.615, 15.188], [-2.562, -4.172, 15.188], [-5.115, -2.723, 15.191], [-2.557, -1.274, 15.185], [-5.971, -7.053, 16.593], [-3.418, -5.612, 16.594], [-5.973, -4.165, 16.593], [-3.418, -2.716, 16.597], [-0.862, -1.272, 16.592], [-2.559, -7.056, 17.982], [-5.115, -5.61, 17.982], [-2.56, -4.164, 17.98], [-5.114, -2.72, 17.98], [-2.56, -1.274, 17.982], [-5.977, -7.054, 18.771], [-3.422, -5.608, 18.771], [-5.976, -4.162, 18.772], [-3.422, -2.718, 18.773], [-0.867, -1.272, 18.77], [-2.566, -7.054, 20.16], [-5.119, -5.611, 20.158], [-2.563, -4.164, 20.159], [-5.119, -2.715, 20.158], [-2.564, -1.273, 20.161], [-5.98, -7.054, 21.565], [-3.42, -5.604, 21.564], [-5.975, -4.157, 21.565], [-3.421, -2.712, 21.563], [-0.87, -1.264, 21.569], [-2.569, -7.047, 22.969], [-5.12, -5.62, 22.96], [-2.57, -4.159, 22.964], [-5.117, -2.706, 22.96], [-2.571, -1.276, 22.974]]}}], "notes_on_the_results": {"notes": ["the search could add or remove atoms at the chemical potentials given, as if from a reservoir, and the interface energy includes what that gained; had the two crystals been their only source, with pure elements left over, the same cells would give 3.93 J/m², or less if those elements reacted in turn"]}, "run_times": ["structure search with the learned potential PET-MAD (190 atoms): 1,446 s on 16 vCPUs (AMD EPYC).", "r²SCAN relaxation in our DFT code (190 atoms): 692 s on 16 vCPUs (AMD EPYC).", "r²SCAN single point in our DFT code (190 atoms): 472 s on 16 vCPUs (AMD EPYC)."]}